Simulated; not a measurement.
{"formula": "Co4Ir5", "space_group": "I4/mmm", "property": "orbital make-up of the electronic states", "method": {"name": "r²SCAN, with Löwdin's projections of the states", "program": "our DFT code", "known_error": "In our tests on 61 crystals, our DFT code and VASP agreed within 0.05 eV on a centre and 1 point on a share nine times in ten, but another choice of orbitals often changes a share by 10 to 60% of itself, and typically moves a centre by 0.1 eV, or by 0.3 for an early metal's d and 0.7 for a metal's p."}, "notes": ["Our DFT code projects the states on free atoms' orbitals, made orthogonal by Löwdin's method, and our own script averages over energy, so counts and shares are approximate.", "A shell's centre is the mean energy of the middle 80% of its filled states, over all its element's atoms, and its marks are the means around their 10% and 90% points. Its count includes its share of the bonds, so a formally empty shell has one too.", "Energies are from the Fermi level, and states are counted down to −12 eV. A shell may have gaps between its marks, so its centre is a mean and needn't be a level. Weight in a distant band can pull a mark far out, and the centre too.", "Densities of states are of both spins, and are converged to about 5%, except beside narrow peaks and in dips. Those at the Fermi level are averaged over about 0.1 eV, so beside a steep edge they take in its tail.", "The rest of the states lies in shells that aren't named, such as most elements' outer s, or in no orbital, as between the atoms. Most metals' empty p shells aren't projected on, so their neighbours' counts and shares take in part of that weight.", "These states are calculated without spin–orbit coupling, which would split Ir 5d.", "The remaining notes are on the crystal's structure and ground state.", "r²SCAN puts the magnetic metals Cr, Fe and Co too low in energy beside many of their compounds, so one that has been made can seem unstable, most of all where that element is among its competing phases.", "r²SCAN can give a metal moments that are too large, or that the real one lacks, and can choose the wrong order."], "caution": "The crystal's structure or ground state is in some doubt; see the notes after the results.", "structure": {"cell": {"a": 7.874, "c": 3.767}, "sites": [["Co", "8i", 0.3354, 0, 0], ["Ir", "2a", 0, 0, 0], ["Ir", "8h", 0.3317, 0.3317, 0]], "relaxed_in": "r²SCAN", "starting_structure": "a calculated one from the Alexandria database"}, "values": {"filled_shells": {"Co 3d": {"electrons_per_atom": 7.7, "centre_eV": -2.7, "lower_mark_eV": -5.0, "upper_mark_eV": -0.7}, "Ir 5d": {"electrons_per_atom": 7.9, "centre_eV": -3.79, "lower_mark_eV": -6.5, "upper_mark_eV": -0.9}}, "states_at_the_fermi_level_per_eV_per_atom": 1.05, "mean_states_per_eV_per_atom_in_ranges_from_the_fermi_level": {"−1.5 to 0 eV": 1.2, "−0.3 to 0 eV": 1.05, "0 to 0.3 eV": 1.05, "0 to 1.5 eV": 1.07}, "shares_at_the_fermi_level_percent": {"Ir 5d": 47, "Co 3d": 46, "the rest": 8}, "states_at_the_fermi_level_per_eV_per_atom_of_its_element": {"Co 3d": 1.08, "Ir 5d": 0.88}}, "ground_state": {"method": "r²SCAN", "program": "our DFT code", "energy_above_hull_meV_per_atom": 86, "magnetic_order": "antiferromagnetic"}, "notes_on_the_results": {"notes": ["Within 1.5 eV of the Fermi level the density of states, per eV and atom and averaged over about 0.1 eV, is highest (1.45) at −1.25 eV. Within 1.5 eV of the Fermi level it is lowest (0.62) at the upper end of that range.", "The remaining notes are on the crystal's structure and ground state.", "In its magnetic order, a distortion strains the crystal by up to 0.5% and shifts atoms by up to 0.04 Å, which is averaged out in the structure that is given."]}, "run_times": {"this_property": ["Our DFT code, r²SCAN single point with density of states (18 atoms, 400 k-points, 1,944-point k-mesh for the density of states, spin-polarised): 2.6 min on 16 vCPUs (AMD EPYC)."]}}